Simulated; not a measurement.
{"material": "6 layers of BN, stacked as Ab Bc Ca Bc Ca Bc", "series": ["6 layers of BN: the stacking changes"], "method": "Plane-wave PAW DFT in VASP, with static nuclei and a dipole correction, for a free-standing stack. It's relaxed in r²SCAN+rVV10 at 550 eV and 15×15 k-points, and again in each of rev-vdW-DF2, optB86b-vdW and LDA, on that method's own lattice. The lattice is the lone layer's. HSE06-D3(BJ) gives single points on the r²SCAN+rVV10 structures, at 450 eV and 9×9 k-points. Levels are generalised Kohn–Sham ones, on the mesh and the lines of symmetry, or for HSE06 on its mesh and at the main method's edges and valleys. Spin–orbit coupling is left out unless it's named, and starts with spin were tried in r²SCAN+rVV10. Each layer's type of structure is assumed, and it may never have been made in that form. The stacking is chosen, and keeps its threefold symmetry. It needn't be the lowest. The FFT grids are set by hand, so that compared runs share them, and VASP warns wherever one is under its accurate size.", "definitions": "A stacking's letters are its planes' sites from the bottom, with capitals for the anions and a space between layers. Two layers are parallel if the sites run the same way from the first plane of each to its second. The binding energy is against the layers alone on the same lattice, per area of one interface, and a spacing is between the facing planes of atoms. The potential's step is the electrostatic potential in the vacuum above less that below, and so is positive where the dipole points up. An electron's vacuum level is that much higher below than above. The polarisation is the dipole per area, which is ε₀ times the step. The moved electrons are those that cross the middle of a gap as the layers are put together.", "known_errors": ["Against measurements, r²SCAN+rVV10's mean absolute error, as a share of their mean, is 16% for the steps of BN's and four dichalcogenides' parallel stacks of 2 to 6 layers (chiefly Wang et al., arXiv:2108.07659, and Cao et al., arXiv:2407.20303; 14 values, mostly too low; 18% in changes between like cases, with 13 of 16 the right way; mark met); 0.3% for hexagonal layers' lattice constants, against their bulk crystals' (11 values, mostly too high; 2.2% in changes between like cases, with 53 of 53 the right way; mark met); 1.6% for the distances between layers' middles, against their bulk crystals' (13 values, mostly too high; 3.4% in changes between like cases, with 67 of 67 the right way; mark met). The marks are our own, and were set beforehand.", "r²SCAN+rVV10's steps are 10% off measured ones in bilayers and 20% in thicker stacks, for BN and dichalcogenides. It puts MoS₂'s above those of WS₂, MoSe₂ and WSe₂, where the one study of all four puts it lowest.", "The LDA has no long-range dispersion. Its binding energies in an early sample of bilayers differ from r²SCAN+rVV10's by 34% (144 cases, mostly below, and 50% at worst).", "Band edges and gaps weren't checked against measurements. These methods' gaps, HSE06's included, are usually under a free layer's quasiparticle gap."], "layers": [{"layer": "BN", "structure": "a flat honeycomb", "r²SCAN+rVV10": {"own_lattice_constant_A": 2.498, "strain_percent": 0.0, "size_of_its_own_step_V": 0.0}}], "each_layer_against_the_one_below": ["parallel", "parallel", "parallel", "parallel", "parallel"], "lattice_constant_A": {"r²SCAN+rVV10": 2.498, "rev-vdW-DF2": 2.509, "optB86b-vdW": 2.51, "LDA": 2.489}, "binding_energy_meV_per_A2": {"r²SCAN+rVV10": 21.71, "LDA": 10.29}, "spacings_from_the_bottom_A": {"r²SCAN+rVV10": [3.277, 3.263, 3.258, 3.26, 3.276], "rev-vdW-DF2": [3.272, 3.261, 3.257, 3.258, 3.272], "optB86b-vdW": [3.259, 3.249, 3.246, 3.246, 3.258], "LDA": [3.228, 3.232, 3.228, 3.228, 3.227]}, "potential's_step_mV": {"r²SCAN+rVV10": 123.6, "rev-vdW-DF2": 141.1, "optB86b-vdW": 145.7, "LDA": 147.6, "HSE06-D3(BJ)": 117.0}, "methods_agree_on_its_sign": "yes", "polarisation_pC_per_m": {"r²SCAN+rVV10": 1.094, "rev-vdW-DF2": 1.249, "optB86b-vdW": 1.29, "LDA": 1.307, "HSE06-D3(BJ)": 1.036}, "rise_of_the_mean_potential_at_the_atoms_from_each_layer_to_the_next_mV": {"r²SCAN+rVV10": [143.4, 122.4, -117.3, 114.4, -139.2], "rev-vdW-DF2": [163.0, 137.3, -130.7, 128.7, -157.1], "rev-vdW-DF2 with spin–orbit coupling": [163.0, 137.3, -130.7, 128.8, -157.2], "optB86b-vdW": [163.3, 141.2, -134.6, 133.0, -156.9], "LDA": [163.4, 141.8, -136.7, 136.5, -157.2], "HSE06": [134.7, 115.5, -111.5, 109.2, -130.3]}, "electrons_moved_up_across_each_gap_1e12_per_cm2": {"r²SCAN+rVV10": [-3.27, -3.24, 3.3, -3.27, 3.29]}, "gap_eV": {"r²SCAN+rVV10": 4.762, "rev-vdW-DF2": 4.128, "rev-vdW-DF2 with spin–orbit coupling": 4.128, "optB86b-vdW": 4.138, "LDA": 4.01, "HSE06": 5.51}, "valence_and_conduction_edges_against_the_vacuum_above_eV": {"r²SCAN+rVV10": [-5.97, -1.208], "rev-vdW-DF2": [-5.897, -1.77], "rev-vdW-DF2 with spin–orbit coupling": [-5.897, -1.77], "optB86b-vdW": [-5.862, -1.724], "LDA": [-5.989, -1.979], "HSE06": [-6.507, -0.997]}, "their_places": {"r²SCAN+rVV10": ["K, with 100%, 0%, 0%, 0%, 0% and 0% on the layers from the bottom", "M, with 6%, 18%, 46%, 19%, 11% and 1% on the layers from the bottom"], "rev-vdW-DF2 with spin–orbit coupling": ["K, with 100%, 0%, 0%, 0%, 0% and 0% on the layers from the bottom", "M, with 5%, 16%, 46%, 20%, 12% and 1% on the layers from the bottom"], "HSE06": ["K, with 100%, 0%, 0%, 0%, 0% and 0% on the layers from the bottom", "M, with 6%, 18%, 44%, 20%, 11% and 1% on the layers from the bottom"]}, "r²SCAN+rVV10_structure": {"cell_A": [[2.1632, -1.2489, 0.0], [2.1632, 1.2489, 0.0], [0.0, 0.0, 30.0]], "fractional_positions": {"N": "0.0000 0.0000 0.2277; 0.3333 0.3333 0.3370; 0.6667 0.6667 0.4457; 0.3333 0.3333 0.5543; 0.6667 0.6667 0.6630; 0.3333 0.3333 0.7722", "B": "0.3333 0.3333 0.2278; 0.6667 0.6667 0.3370; 0.0000 0.0000 0.4457; 0.6667 0.6667 0.5543; 0.0000 0.0000 0.6630; 0.6667 0.6667 0.7722"}}, "run_times": ["r²SCAN+rVV10 relaxation in VASP, 3 runs (2 atoms): 38 to 73 s each on 8 vCPUs (AMD EPYC).", "r²SCAN+rVV10 relaxation in VASP (12 atoms): 799 s on 16 vCPUs (AMD EPYC).", "r²SCAN+rVV10 single point and bands in VASP (12 atoms): 166 s on 32 vCPUs (AMD EPYC).", "rev-vdW-DF2 relaxation in VASP, 2 runs (2 atoms): 42 to 56 s each on 8 vCPUs (AMD EPYC).", "rev-vdW-DF2 relaxation in VASP (12 atoms): 310 s on 16 vCPUs (AMD EPYC).", "rev-vdW-DF2 single point and bands in VASP (12 atoms): 168 s on 16 vCPUs (AMD EPYC).", "rev-vdW-DF2 single point and bands with spin–orbit coupling in VASP (12 atoms): 545 s on 32 vCPUs (AMD EPYC).", "optB86b-vdW relaxation in VASP, 2 runs (2 atoms): 42 to 58 s each on 8 vCPUs (AMD EPYC).", "optB86b-vdW relaxation in VASP (12 atoms): 374 s on 16 vCPUs (AMD EPYC).", "optB86b-vdW single point and bands in VASP (12 atoms): 134 s on 16 vCPUs (Intel Xeon).", "LDA relaxation in VASP, 2 runs (2 atoms): 17 to 36 s each on 8 vCPUs (AMD EPYC).", "LDA relaxation in VASP (12 atoms): 185 s on 16 vCPUs (AMD EPYC).", "LDA single point and bands in VASP (12 atoms): 94 s on 16 vCPUs (AMD EPYC).", "r²SCAN+rVV10 single points with spin in VASP (12 atoms): 1,070 s on 16 vCPUs (AMD EPYC).", "r²SCAN+rVV10 single points of the layers, together and alone, in VASP (12 atoms): 483 s on 16 vCPUs (AMD EPYC).", "HSE06-D3(BJ) single point in VASP (12 atoms): 301 s on 32 vCPUs (AMD EPYC)."]}